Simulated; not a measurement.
{"formula": "AgIn2S3Cl", "space_group": "R-3m", "property": "electric field gradients and quadrupole couplings", "method": {"name": "r²SCAN", "program": "dft", "known_error": "In our tests on 74 crystals, 83 quadrupole couplings of various elements lay typically 10% from the measured ones, and within 25% four times in five, though small ones can be far off."}, "notes": ["The gradients are for atoms at rest. Vzz is the tensor's principal value of largest size. A coupling is the size of eQVzz/h, for the isotope's tabulated quadrupole moment Q (Stone, IAEA, INDC(NDS)-0833, 2021). A site's number counts its element's sites in the structure's order.", "Spin–orbit coupling is left out, which can move the gradients at and beside In. In our tests it moved some heavy elements' by next to nothing, and Bi's in Bi₂Se₃ by over half.", "The remaining notes are on the crystal's structure and ground state.", "r²SCAN puts Cu's and Ag's filled d levels too high, so such a compound's gap is typically 0.6 to 1.1 eV too narrow, and can close."], "caution": "Some of these results are doubtful; see the notes after them.", "structure": {"cell": {"a": 7.816, "c": 18.511}, "sites": [["Ag", "6c", 0, 0, 0.4152], ["In", "3a", 0, 0, 0], ["In", "9d", 0.5, 0, 0.5], ["S", "18h", 0.1506, 0.8494, 0.0903], ["Cl", "6c", 0, 0, 0.2542]], "relaxed_in": "r²SCAN", "starting_structure": "a calculated one from the Materials Project"}, "values": {"sites": {"Ag": {"Vzz_1e21_V_per_m2": 14.6, "asymmetry": 0.0}, "In1": {"Vzz_1e21_V_per_m2": -2.9, "asymmetry": 0.0, "isotope": "115In", "quadrupole_coupling_size_MHz": 54.1, "highest_NQR_line_MHz": 9.02}, "In2": {"Vzz_1e21_V_per_m2": 21.4, "asymmetry": 0.07, "isotope": "115In", "quadrupole_coupling_size_MHz": 400, "highest_NQR_line_MHz": 66.6}, "S": {"Vzz_1e21_V_per_m2": 1.5, "asymmetry": 0.94, "isotope": "33S", "quadrupole_coupling_size_MHz": 2.52, "highest_NQR_line_MHz": 1.43}, "Cl": {"Vzz_1e21_V_per_m2": -0.75, "asymmetry": 0.0, "Vzz_axis": "along c (towards a neighbouring Ag)", "isotope": "35Cl", "quadrupole_coupling_size_MHz": 1.48, "highest_NQR_line_MHz": 0.739}}}, "ground_state": {"method": "r²SCAN", "program": "dft", "energy_above_hull_meV_per_atom": 0, "magnetic_order": "none"}, "notes_on_the_results": {"notes": ["By Löwdin's projections, Cl's p orbital along the axis of Vzz holds 1.84 electrons, and the two across it 1.80 each on average. These counts move charge from anions to cations, so they compare only between sites with like neighbours, and to about 0.03 electron. In our tests an imbalance of under 0.2 electron followed the gradient poorly.", "Where the asymmetry is near 1, Vzz's sign and axis say little."]}, "run_times": {"this_property": ["r²SCAN single point with electric field gradients (14 atoms, 5×5×5 k-mesh): 19 s on 4 vCPUs (Intel Xeon).", "r²SCAN single point (14 atoms, 5×5×5 k-mesh): 25 s on 4 vCPUs (Intel Xeon).", "Together these used 2.9 vCPU-minutes."]}}